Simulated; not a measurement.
{"formula": "Mg2CdZn2Te5", "space_group": "I-4m2", "property": "piezoelectric response", "method": {"name": "r²SCAN+rVV10, from the Berry phases and stresses of strained cells, the Born charges and the vibrations at Γ, at 0 K, with the response to a field in r²SCAN", "program": "dft", "known_error": "In our tests of r²SCAN on three crystals like wurtzite, d₃₃ was 2 to 20% from the measured one, and a soft crystal's coefficients, or those whose electrons' and atoms' parts largely cancel, can be much further off."}, "notes": ["The coefficients are the independent ones of one domain, in Voigt's notation, with x along a and y in the plane of a and b. e is for a held strain, and d for a free crystal.", "The values leave out spin–orbit coupling.", "The remaining notes are on the crystal's structure and ground state.", "The gap in r²SCAN+rVV10 is typically 20 to 30% too narrow, by our tests.", "With spin–orbit coupling a gap in r²SCAN+rVV10 is usually too narrow, so it needn't be nearer the real one than the gap without."], "caution": "Some of these results are doubtful; see the notes after them.", "structure": {"cell": {"a": 4.446, "c": 31.845}, "sites": [["Mg", "4e", 0, 0, 0.1979], ["Cd", "2a", 0, 0, 0], ["Zn", "4e", 0, 0, 0.4005], ["Te", "2c", 0, 0.5, 0.25], ["Te", "4f", 0, 0.5, 0.0538], ["Te", "4f", 0, 0.5, 0.6456]], "relaxed_in": "r²SCAN+rVV10", "starting_structure": "a calculated one, made by putting other elements into a structure from the Materials Project or the Crystallography Open Database and relaxing it with the learned potential PET-OMat"}, "values": {"largest_longitudinal_e_C_per_m2": 0.08, "largest_longitudinal_d_pC_per_N": 1.8, "largest_shear_d_pC_per_N": 3.6, "size_of_hydrostatic_d_pC_per_N": 0.0, "largest_longitudinal_g_mV_m_per_N": 22.2, "largest_thickness_coupling_k2_percent": 0.1, "largest_shear_thickness_coupling_k2_percent": 0.4, "largest_clamped_film_e31f_C_per_m2": 0.08, "largest_harvesting_figure_GPa": 0.1, "e_C_per_m2": {"e15": -0.08, "e31": -0.05}, "d_pC_per_N": {"d15": -3.6, "d31": -1.0}, "elastic_constants_GPa": {"C11": 71.3, "C12": 22.9, "C13": 37.2, "C33": 60.2, "C44": 22.0, "C66": 10.0}}, "ground_state": {"method": "r²SCAN+rVV10", "program": "dft", "energy_above_hull_meV_per_atom": 15, "magnetic_order": "none"}, "notes_on_the_results": {"notes": ["The longitudinal e is largest in size along (x, y, z) = (0.82, 0.00, 0.58), at −0.08 C/m². Of that, +0.63 comes from the electrons with the atoms held, and −0.71 from the atoms' shifts.", "A plate's most nearly longitudinal thickness vibration has a coupling k² of up to 0.1%, with the plate's normal along (x, y, z) = (0.82, 0.00, 0.58). Along it, the static permittivity with the cell held is 9.1, and the stiffness against stretching is 74 GPa. A shear thickness vibration's k² is up to 0.4%, with the normal along a. Its motion is along (x, y, z) = (0.00, 0.00, 1.00), with an e of 0.08 C/m² in size and a stiffness at zero field of 22.0 GPa. The static permittivity along that normal is 9.2.", "In a film that its substrate holds in the plane, the transverse coefficient e₃₁,f, which is the charge on its faces for a stretch in the plane, is up to 0.08 C/m² in size, with the film's normal along (x, y, z) = (0.81, 0.00, 0.58). With that normal, e₃₁,f is +0.08 C/m² for a stretch along (x, y, z) = (−0.58, 0.00, 0.81), against +0.06 for one across that. Of the +0.08, −0.57 comes from the electrons with the atoms held, and +0.65 from the atoms' shifts. The harvesting figure e₃₁,f²/ε is up to 0.1 GPa, with the normal along (x, y, z) = (0.81, 0.00, 0.58), where the film's relative permittivity is 9.1.", "In size, the largest longitudinal d is 1.8 pC/N, along (x, y, z) = (0.82, 0.00, 0.58). The largest voltage coefficient g of a plate with electrodes on its faces, which is d over the free crystal's permittivity, both along its normal, is 22.2 mV m/N, along (x, y, z) = (0.81, 0.00, 0.58). The largest shear coefficient of any cut is 3.6 pC/N in size, with the field along a, and the shear in a plane that contains the field. The crystal isn't polar, so an equal pressure on all sides gives no polarisation.", "No total e here reaches 0.1 C/m², and two programs' values can differ by 0.02 C/m², so e and the figures that follow from it are rough."]}, "run_times": {"this_property": ["r²SCAN+rVV10 finite-difference Γ-point phonons with their ground state (10 atoms, 49 k-points): 2.9 min on 4 vCPUs (Intel Xeon 6975P-C).", "r²SCAN DFPT permittivity and Born charges with their ground state (10 atoms, 49 k-points, 200-point k-mesh for the density and further k-points of its own for the field's response): 44 s on 16 vCPUs (AMD EPYC).", "r²SCAN+rVV10 single point with Berry-phase polarisation, 5 runs (10 atoms, 8×8×8 k-mesh): 60 s to 2.3 min each on 16 vCPUs (AMD EPYC), summing to 8.0 min.", "Together these used 2.5 vCPU-hours."]}}